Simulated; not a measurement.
{"formula": "Ca4MgZn5", "space_group": "P4/mmm", "property": "relaxed structure and formation energy", "method": {"name": "r²SCAN", "program": "dft", "known_error": "On alloys and other crystals with few anions or none in our tests, it missed measured formation enthalpies by 0.05 eV per atom and volumes by 1.5% on average. Its competing phases and elements may have used any of our builds. Put on one zero, their energies agreed within 0.13 meV per atom in nine of ten, but about one magnetic run in fifty ended in another state."}, "notes": ["A learned potential took the relaxation's first steps, and DFT finished it. No distortion of lower symmetry was looked for, except any that an order of spins or orbitals brings, so the crystal may be unstable against one.", "The hull is built from a list of measured and predicted phases of these elements, in the same method. Most of those were relaxed by a learned potential and then loosely by DFT, which in a few left the potential's cell as it was.", "The states at the Fermi level are averaged over about 0.1 eV.", "A label such as Ca1 counts that element's sites, in the structure's order.", "The formation energy is relative to fcc Ca, hcp Mg and hcp Zn.", "Our list of phases has no other structure of this formula, so none was compared."], "structure": {"cell": {"a": 3.574, "c": 17.96}, "sites": [["Ca", "2g", 0, 0, 0.1891], ["Ca", "2g", 0, 0, 0.396], ["Mg", "1a", 0, 0, 0], ["Zn", "1d", 0.5, 0.5, 0.5], ["Zn", "2h", 0.5, 0.5, 0.0788], ["Zn", "2h", 0.5, 0.5, 0.2925]], "relaxed_in": "r²SCAN", "before_relaxation": {"source": "a calculated one from the Alexandria database", "space_group": "P4/mmm", "cell": {"a": 3.598, "c": 18.178}, "sites": [["Ca", "2g", 0, 0, 0.1877], ["Ca", "2g", 0, 0, 0.3956], ["Mg", "1a", 0, 0, 0], ["Zn", "1d", 0.5, 0.5, 0.5], ["Zn", "2h", 0.5, 0.5, 0.0788], ["Zn", "2h", 0.5, 0.5, 0.291]]}}, "values": {"formation_energy_eV_per_atom": -0.192, "energy_above_hull_meV_per_atom": 71, "cohesive_energy_eV_per_atom": 1.93, "band_gap_eV": 0.0, "states_at_fermi_level_per_eV_per_atom": 0.57, "unenhanced_sommerfeld_coefficient_mJ_per_K2_per_mol_of_atoms": 1.34, "density_g_per_cm3": 3.7, "volume_Å3_per_atom": 22.94, "magnetic_order": "none", "dimensions_of_bonding": 3, "is_polar": false, "nearest_neighbours_Å": {"Zn–Zn": 2.83, "Mg–Zn": 2.9, "Ca–Zn": 3.14}, "neighbours": {"Ca1": "8 Zn (4 at 3.14 and 4 at 3.21 Å), 1 Mg at 3.40 Å and 4 Ca at 3.57 Å", "Ca2": "8 Zn at 3.14 Å and 4 Ca at 3.57 Å", "Mg": "8 Zn at 2.90 Å and 2 Ca at 3.40 Å", "Zn1": "8 Ca at 3.14 Å", "Zn2": "1 Zn at 2.83 Å, 4 Mg at 2.90 Å and 4 Ca at 3.21 Å", "Zn3": "8 Ca at 3.14 Å"}, "shortest_distances_of_other_pairs_Å": {"Mg–Mg": 3.57}, "lowest_mixture_of_other_formulas": [{"formula": "CaZn2", "space_group": "Imma", "share_of_atoms": 0.45, "formation_energy_eV_per_atom": -0.318, "structure_is_from": "the Materials Project"}, {"formula": "CaZn", "space_group": "Pnma", "share_of_atoms": 0.4, "formation_energy_eV_per_atom": -0.252, "structure_is_by_analogy": true}, {"formula": "CaMg2", "space_group": "P6_3/mmc", "share_of_atoms": 0.15, "formation_energy_eV_per_atom": -0.131, "structure_is_from": "the Materials Project"}], "energy_above_that_mixture_meV_per_atom": 71}, "notes_on_the_results": {"notes": ["No lower state came from starting with parallel or opposed spins."]}, "run_times": {"relaxation_and_ground_state": ["The learned potential PET-MAD, first guess at the structure, which DFT may not use (10 atoms): 14 s on 4 vCPUs (AMD EPYC).", "r²SCAN single point, 9 runs (10 atoms): from 9 s (144 k-points, light settings) to 20 s (144 k-points, spin-polarised, light settings) on 4 vCPUs (AMD EPYC), summing to 2.1 min.", "r²SCAN single point, 4 runs (20 atoms, spin-polarised, light settings): from 9 s (81 k-points) to 16 s (72 k-points) on 16 vCPUs (AMD EPYC), summing to 50 s.", "r²SCAN relaxation (10 atoms, 256 k-points, 4 steps): 11 s on 16 vCPUs (AMD EPYC).", "r²SCAN single point with band energies (10 atoms, 256 k-points, bands at 124 k-points): 11 s on 16 vCPUs (AMD EPYC).", "Together these used 29 vCPU-minutes."]}}